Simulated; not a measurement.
{"formula": "Ag4TiS4", "space_group": "I-42m", "property": "effective masses", "method": {"name": "r²SCAN without spin–orbit coupling or phonons, as the bare bands' conductivity masses, averaged over each edge's carriers at 300 K", "program": "The DFT code and BoltzTraP2 26.3.1", "known_error": "In our tests against HSE06 with spin–orbit coupling, r²SCAN's mean masses were 8% off for the electrons of 12 semiconductors and 13% off for the holes of nine, which were mostly too light."}, "notes": ["A carrier's mass is the harmonic mean over directions.", "The distance to the next band is the least at one k-point, among the states within 0.1 eV of the edge.", "Values are capped at 50 mₑ. A heavier mass is only rough, and the interpolation's noise can make it far too light.", "Coordinates of k are in the reciprocal axes of the conventional cell.", "The remaining notes are on the crystal's structure and ground state.", "r²SCAN puts Cu's and Ag's filled d levels too high, so such a compound's gap is typically 0.6 to 1.1 eV too narrow, and can close."], "values": {"electron_mass_mₑ": 1.4, "electron_masses_by_direction_mₑ": {"in the ab plane": 1.0, "along c": 4.1}, "electron_density_of_states_mass_mₑ": 1.5, "effective_density_of_conduction_states_at_300_K_per_cm3": 4.7e+19, "conduction_bottom_at": "zone-boundary point k = (0, 0, 1)", "distance_to_the_next_conduction_band_eV": 0.42, "hole_mass_mₑ": 1.3, "hole_masses_by_direction_mₑ": {"in the ab plane": 0.84, "along c": "over 50"}, "hole_density_of_states_mass_mₑ": 3.5, "effective_density_of_valence_states_at_300_K_per_cm3": 1.6e+20, "valence_top_at": "zone-boundary point k = (0.5, 0.5, 0)", "distance_to_the_next_valence_band_eV": 0.19}, "structure": {"cell": {"a": 6.045, "c": 10.713}, "sites": [["Ag", "4c", 0, 0.5, 0], ["Ag", "4e", 0, 0, 0.2984], ["Ti", "2a", 0, 0, 0], ["S", "8i", 0.2179, 0.2179, 0.1268]], "relaxed_in": "r²SCAN", "starting_structure": "a calculated one, made by putting other elements into a structure from the Materials Project or the Crystallography Open Database and relaxing it with the learned potential PET-OMat"}, "ground_state": {"method": "r²SCAN", "program": "dft", "energy_above_hull_meV_per_atom": 7, "magnetic_order": "none"}, "notes_on_the_results": {"notes": ["Holes, whose edge lies at the zone-boundary point k = (0.5, 0.5, 0): 0.84 mₑ in the ab plane and 120 along c, with a harmonic mean of 1.26. Their density-of-states mass, with all bands and valleys, is 3.48 mₑ. At the edge's own wavevector, the next band lies 0.21 eV lower. Among the states within 0.1 eV of the edge, that vertical distance falls to about 0.19 eV."]}, "run_times": {"this_property": ["r²SCAN single point with band energies, 2 runs (9 atoms, 75 k-points): 8 s (bands at 1 k-point) and 11 s (bands at 30 k-points) on 4 vCPUs (AMD EPYC).", "r²SCAN single point with band energies, 4 runs (9 atoms, 75 k-points): from 13 s (bands at 206 k-points) to 18 s (bands at 320 k-points) on 16 vCPUs (AMD EPYC), summing to 63 s.", "BoltzTraP2, band interpolation and Boltzmann transport (9 atoms, 5 bands, 381 irreducible k-points): 7 s on 4 vCPUs (AMD EPYC).", "Together these used 19 vCPU-minutes."]}}